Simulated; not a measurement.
{"formula": "Sr2CoPdO6", "space_group": "P-1", "property": "band gap", "method": {"name": "HSE06, without phonons or spin–orbit coupling", "program": "dft", "known_error": "In our tests on 44 magnetic insulators of 3d metals, HSE06 missed the measured gap, mostly an edge of absorption, by 0.7 eV on average, and was usually too wide."}, "notes": ["Whether the gap is direct is judged in the zone of the magnetic cell, which is twice as large as the crystal's primitive cell and folds its bands.", "HSE06 can hold up moments and open a false gap in a compound that is really a metal, as many with one d electron or a mixed valence are.", "The remaining notes are on the crystal's structure and ground state.", "r²SCAN+U can choose the wrong magnetic order, or give one to a crystal that really has none.", "With a U, an order of the d orbitals can distort a crystal far more than it really does."], "values": {"band_gap_eV": 0.79, "gap_type": "indirect", "least_direct_gap_eV": 0.86, "sizes_of_the_largest_moments_within_atomic_spheres_μB": {"Co": 2.68}}, "structure": {"cell": {"a": 5.487, "b": 5.543, "c": 9.724, "alpha": 77.01, "beta": 74.43, "gamma": 60.74}, "sites": [["Sr", "2i", 0.1356, 0.1163, 0.6204], ["Sr", "2i", 0.2642, 0.3095, 0.1443], ["Co", "1a", 0, 0, 0], ["Co", "1h", 0.5, 0.5, 0.5], ["Pd", "2i", 0.429, 0.3733, 0.7729], ["O", "2i", 0.1554, 0.5835, 0.6394], ["O", "2i", 0.2156, 0.6227, 0.923], ["O", "2i", 0.2211, 0.8669, 0.1413], ["O", "2i", 0.268, 0.1105, 0.8598], ["O", "2i", 0.367, 0.8511, 0.3999], ["O", "2i", 0.3883, 0.4021, 0.3629]], "relaxed_in": "r²SCAN+U (U = 2.3 eV on Co)", "starting_structure": "a calculated one from the Alexandria database"}, "ground_state": {"method": "r²SCAN+U", "program": "dft", "energy_above_hull_meV_per_atom": 25, "band_gap_eV": 0.22, "magnetic_order": "antiferromagnetic"}, "notes_on_the_results": {"notes": ["The remaining notes are on the crystal's structure and ground state.", "The crystal's relaxation began in space group R-3m with 20 atoms in the primitive cell, and didn't keep that symmetry."]}, "run_times": {"this_property": ["HSE06 single point with band energies, 3 runs (40 atoms, 16 k-points, spin-polarised): from 60 s (bands at 6 k-points) to 98 s (bands at 7 k-points) on 32 vCPUs (AMD EPYC), summing to 4.2 min.", "PBEsol+U single point, 6 runs (40 atoms, 8 k-points, spin-polarised): 23 to 26 s each on 4 vCPUs, summing to 2.5 min.", "PBEsol+U search for the lowest filling of the orbitals (40 atoms, 8 k-points, spin-polarised, light settings): 5.0 min on 4 vCPUs (AMD EPYC).", "Together these used 2.7 vCPU-hours."]}}